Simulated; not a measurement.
{"formula": "KAgCO3", "space_group": "Ibca", "property": "lattice thermal conductivity", "of": {"temperature_K": 600}, "method": {"name": "the phonons' Boltzmann equation with three-phonon, four-phonon and isotope scattering, and wave-like tunnelling between branches, on forces from r²SCAN", "program": "The DFT code, phono3py 4.13 and FourPhonon 1.3, with our own scripts for the force constants", "known_error": "In our tests near 300 K, some in PBEsol, crystals that were too anharmonic for this method or had imaginary modes came out at 0.3 to 4 times the measured value."}, "notes": ["An element's sites are numbered in the order in which the structure lists them.", "Wavevectors q are in the reciprocal axes of the conventional cell.", "The remaining notes are on the crystal's structure and ground state.", "r²SCAN puts Cu's and Ag's filled d levels too high, so such a compound's gap is typically 0.8 to 1.5 eV too narrow, and can close."], "caution": "Some of these results are doubtful; see the notes after them.", "structure": {"cell": {"a": 5.686, "b": 5.882, "c": 20.579}, "sites": [["K", "8e", 0, 0.25, 0.1807], ["Ag", "8d", 0.25, 0.1351, 0], ["C", "8e", 0, 0.25, 0.3727], ["O", "8e", 0, 0.25, 0.3108], ["O", "16f", 0.1431, 0.115, 0.9028]], "relaxed_in": "r²SCAN", "starting_structure": "a measured one from the Crystallography Open Database"}, "values": {"conductivity_W_per_m_K": null}, "ground_state": {"method": "r²SCAN", "program": "dft", "energy_above_hull_meV_per_atom": 0, "magnetic_order": "none"}, "notes_on_the_results": {"notes": ["The conductivity isn't settled, since the calculation gives its phonons a mean width of 14.2% of their frequencies, which is too wide for the method, whose limit is 8%. That width may be the method's error, since the crystal has stiff bonds, with phonons up to 1559 cm⁻¹, and where such bonds swing, as in a molecular ion, this method can overstate four-phonon scattering. Without four-phonon scattering, whose calculated rates are unsure once they are so high, the mean width would be 4.5%. The fitted force constants give no imaginary phonon.", "The solution itself came to 0.88 W/(m K), as a mean over directions. That and the figures below may be far off, and count as no values. In our tests, crystals that were too anharmonic mostly came out at 0.4 to 0.9 times their measured conductivities, but CuI at 4 times. The force constants were fitted to the forces in 58 randomly displaced supercells, with Born charges found by perturbation theory with r²SCAN.", "By direction, the solution came to 0.83 W/(m K) along a, 0.77 along b and 1.06 along c.", "The heat capacity is 2.49 MJ/(m³ K). In displacements as large as classical thermal motion's, the cubic forces are 20% of the harmonic ones. The strongest bonds set that figure, which says little of a loosely held atom. Over all the modes, most of which carry little heat, the phonons' widths are on average 14.2% of their frequencies, and would be 4.5% without four-phonon scattering. Four-phonon collisions make 32% of the scattering of those that carry the heat.", "Half of the heat is carried by phonons below 38 cm⁻¹, and nine tenths below 113, in a spectrum that reaches 1559 and whose widest gap runs from 391 to 691. Half is carried by free paths of over 5.8 nm, in modes that hold 0.72% of the heat capacity. Half is carried by phonons that are faster than 1.8 km/s, and half by those that live longer than 3.0 ps. These medians follow whichever modes still carry the heat, so more scattering can raise them.", "By frequency, in steps of 20 cm⁻¹ from zero, the shares of the heat are 19, 36, 15, 8, 9, 4, 2, 2, 0 and 1%, with 5% above 200. By branch, counted from the lowest at each wavevector, the first 6 carry 25, 22, 17, 3, 3 and 2%, and the other 66 together 28%.", "These are the 8 modes with the largest shares of the heat on this mesh of 294 wavevectors, each with its number of equivalent wavevectors, its frequency, speed and lifetime, and their joint share: branch 3 at q = (0, 0, 1/3), ×2, 31 cm⁻¹, 5.5 km/s, 6.5 ps, 3.7%; branch 2 at q = (0, 0, 1/3), ×2, 12 cm⁻¹, 2.1 km/s, 45 ps, 3.6%; branch 1 at q = (0, 0, 1/3), ×2, 8 cm⁻¹, 1.5 km/s, 76 ps, 3.4%; branch 3 at q = (1/7, 0, 1/3), ×4, 38 cm⁻¹, 3.2 km/s, 4.8 ps, 2.7%; branch 1 at q = (0, 1/7, 0), ×2, 11 cm⁻¹, 1.4 km/s, 41 ps, 2.7%; branch 3 at q = (0, 1/7, 1/3), ×4, 36 cm⁻¹, 3.6 km/s, 3.8 ps, 2.6%; branch 1 at q = (0, 1/7, 1/3), ×4, 19 cm⁻¹, 1.8 km/s, 12 ps, 2.1%; branch 1 at q = (1/7, 1/7, 0), ×4, 21 cm⁻¹, 2.0 km/s, 9.4 ps, 2.0%. The modes nearest Γ also stand for the longer waves that the mesh misses, so their shares, and those of the lowest frequencies, depend on the mesh. The four-phonon rates are sampled at random, so the lifetime and share of a mode that is scattered mostly that way can be far off.", "It would be 42% higher without four-phonon scattering, the same with one isotope of each element, and the same by relaxation times. Tunnelling between modes gives 43% of it, or 0.38 W/(m K), which is left out of the shares of the heat above. Our own correction for the longest sound waves, which phono3py's mesh samples poorly, gives 7% of the conductivity. In grains of 100 nm, whose walls scatter every phonon, it is 0.82 W/(m K), or 93% as much. That includes 0.38 W/(m K) of tunnelling, which was calculated again with the walls' scattering added to the modes' widths. Of the heat in those grains, tunnelling aside, half is carried below 40 cm⁻¹ and nine tenths below 124, and the lowest three branches carry 59%. With tunnelling, the conductivity within such a grain is 0.79 W/(m K) along a, 0.72 along b and 0.95 along c. Tunnelling isn't calculated again for the mean values without four-phonon scattering and with one isotope of each element, but is held at 0.38 W/(m K).", "By the fitted force constants, the lowest optical mode at Γ is 48 cm⁻¹, moving the atoms mostly along a, with 88% of its kinetic energy on Ag; and the lowest mode of the waves that double the cell, at the zone-boundary point q = (0, 0, 1), is 24 cm⁻¹, moving the atoms mostly along b, with 68% of its kinetic energy on Ag, 17% on O (13% on O2) and 10% on K. Under 40 cm⁻¹ the fit can be off by tens of cm⁻¹, and can hide a weak instability. A mode can be low because its atoms are heavy, so these shares needn't show which atom is held most loosely.", "At 600 K its phonons are strongly damped. Heat then also shifts their frequencies, which is left out, and can change the value by a third or more. The widths and the four-phonon share may be too high, and the conductivity too low, since the crystal has stiff bonds, with phonons up to 1559 cm⁻¹, and where such bonds swing, as in a molecular ion, this method can overstate four-phonon scattering.", "A separate calculation of its harmonic spectrum, by frozen waves, found no imaginary mode at its own wavevectors."]}, "run_times": {"this_property": ["Drawing of randomly displaced supercells: 3 s on 4 vCPUs (AMD EPYC).", "r²SCAN single point, 60 runs: from 7 s (72 atoms, 4 k-points) to 37 s (120 atoms, 6 k-points) on 16 vCPUs, summing to 18 min.", "r²SCAN single point, 2 runs (72 atoms, 3 k-points): 27 s each on 4 vCPUs (AMD EPYC).", "r²SCAN DFPT permittivity and Born charges with their ground state (24 atoms, 48 k-points, further k-points of its own for the field's response): 28 s on 16 vCPUs (AMD EPYC).", "phono3py and FourPhonon, phonon Boltzmann transport with three-phonon scattering and randomly sampled four-phonon processes, after a fit of force constants to given forces (24 atoms, 294 three-phonon q-points): 5.1 min on 16 vCPUs (AMD EPYC).", "Together these used 6.3 vCPU-hours."]}}